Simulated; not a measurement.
{"formula": "Sc8Al2Sn", "space_group": "C2/m", "property": "electric field gradients and quadrupole couplings", "method": {"name": "r²SCAN", "program": "dft", "known_error": "In our tests on 74 crystals, none a known magnet or with a U, 83 quadrupole couplings lay typically 10% from the measured ones, but small ones can be far off, and in four salts with nearly degenerate d orbitals Fe's Mössbauer splittings were mostly 1.6 to 3 times too large."}, "notes": ["The gradients are for atoms at rest. Vzz is the tensor's principal value of largest size. A coupling is the size of eQVzz/h, for the isotope's tabulated quadrupole moment Q (Stone, IAEA, INDC(NDS)-0833, 2021). A site's number counts its element's sites in the structure's order.", "Spin–orbit coupling is left out, which can move the gradients at and beside Sn. In our tests it moved some heavy elements' by next to nothing, and Bi's in Bi₂Se₃ by over half.", "The gradients are those of the magnetic state, whose order, uneven filling of the orbitals or slight distortion can give a site a gradient or an asymmetry that the structure's symmetry forbids. Where it makes a site's atoms differ, the largest is given. An NQR line leaves out the hyperfine field of that order, which would split it."], "caution": "Some of these results are doubtful; see the notes after them.", "structure": {"cell": {"a": 15.039, "b": 4.796, "c": 7.707, "beta": 118.36}, "sites": [["Sc", "4i", 0.0982, 0, 0.4595], ["Sc", "4i", 0.1842, 0, 0.9439], ["Sc", "4i", 0.3514, 0, 0.7999], ["Sc", "4i", 0.4417, 0, 0.2785], ["Al", "4i", 0.2798, 0, 0.3749], ["Sn", "2a", 0, 0, 0]], "relaxed_in": "r²SCAN", "starting_structure": "a calculated one from the Alexandria database"}, "values": {"sites": {"Sc1": {"Vzz_1e21_V_per_m2": -1.38, "asymmetry": 0.32, "isotope": "45Sc", "quadrupole_coupling_size_MHz": 7.35, "highest_NQR_line_MHz": 1.56}, "Sc2": {"Vzz_1e21_V_per_m2": 1.92, "asymmetry": 0.4, "isotope": "45Sc", "quadrupole_coupling_size_MHz": 10.2, "highest_NQR_line_MHz": 2.16}, "Sc3": {"Vzz_1e21_V_per_m2": -2.66, "asymmetry": 0.26, "isotope": "45Sc", "quadrupole_coupling_size_MHz": 14.2, "highest_NQR_line_MHz": 3.02}, "Sc4": {"Vzz_1e21_V_per_m2": -1.92, "asymmetry": 0.73, "isotope": "45Sc", "quadrupole_coupling_size_MHz": 10.2, "highest_NQR_line_MHz": 2.07}, "Al": {"Vzz_1e21_V_per_m2": 0.43, "asymmetry": 0.37, "Vzz_axis": "towards a neighbouring Sc", "isotope": "27Al", "quadrupole_coupling_size_MHz": 1.51, "highest_NQR_line_MHz": 0.441}, "Sn": {"Vzz_1e21_V_per_m2": -4.05, "asymmetry": 0.12}}}, "ground_state": {"method": "r²SCAN", "program": "dft", "energy_above_hull_meV_per_atom": 69, "magnetic_order": "antiferromagnetic", "kind_of_order_is_decided_in_this_method": false}, "notes_on_the_results": {"notes": ["By Löwdin's projections, Al's p orbital along the axis of Vzz holds 0.90 electrons, and the two across it 0.95 each on average. These counts move charge from anions to cations, so they compare only between sites with like neighbours, and to about 0.03 electron. In our tests an imbalance of under 0.2 electron followed the gradient poorly.", "At Sc1, Sc2, Sc3, Sc4 and Sn, a coarser mesh of k-points may change the gradient by up to a quarter, or by 0.04 × 10²¹ V/m² where it is small.", "The remaining notes are on the crystal's structure and ground state.", "The magnetic order is undecided, since the lowest states are too close to rank with confidence. DFT often gives a metal weak moments that the real one lacks, so this one's may not be real."]}, "run_times": {"this_property": ["r²SCAN single point with electric field gradients, 2 runs (22 atoms, spin-polarised): 2.4 min (240 k-points) and 5.4 min (432 k-points) on 16 vCPUs (AMD EPYC).", "r²SCAN single point (22 atoms, 240 k-points, spin-polarised): 3.7 min on 16 vCPUs (AMD EPYC).", "Together these used 3.1 vCPU-hours."]}}